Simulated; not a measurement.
{"material": "amorphous Al₂O₃", "defect": "Os in place of Al", "method": "These results are calculated by density functional theory, in the hybrid HSE06 unless a key names another functional. The film is modelled by 6 periodic cells, with no surface, which were chosen from 8 for a low energy and a wide gap. First the learned potential PET-MAD-S 1.6 quenched them from the melt at about 60 K/ps, with springs to keep hot anions from pairing. r²SCAN then aged each by keeping whichever of over 100 local disturbances lowered it, and r²SCAN+rVV10 relaxed it to zero stress. Plain r²SCAN then relaxed its atoms once more. Each site is a random Al atom of a cell. The film only relaxes about the defect, and isn't melted or annealed with it, so an impurity that was there during growth may be bonded otherwise. Our plane-wave PAW DFT code relaxed each charge at fixed volume and spin, first in r²SCAN (500 eV) from distorted starts and from the neighbouring charges' structures, and then in HSE06 (450 eV) from the best of those, at the k-point (¼, ¼, ¼), with Γ too for the band edges. Spin–orbit coupling and zero-point motion are left out. Charged cells have Kumagai and Oba's correction, and vertical levels that of Gake et al., both in our own code, with the film's dielectric constants from perturbation theory in r²SCAN, at Γ in one to three of its cells.", "known_error": "In our tests, mostly on vacancies, H and main-group guests in oxides and nitrides, a site's thermodynamic level in HSE06 moved by 0.05 eV in VASP at the same structures (root mean square), by 0.2 in a cell four times as large, and by 0.2 with 60% more starts, which moved a mean of six sites by 0.1. Most hardly moved, and a few by 1 eV or more. Those starts moved HSE06's vertical levels by 0.4 eV, and formation energies in both HSE06 and r²SCAN by 0.2, apart from two sites in Si₃N₄. Where we compared them, HSE06's gaps of such cells lay from about 1.5 eV under measured ones (SiO₂ and AlN) to about 1 over (Nb₂O₅), so whether a level near an edge is in a real film's gap isn't settled.", "check_against_measurements": "In HSE06, eleven vertical levels in amorphous oxides were 0.9 eV from measured absorption, photoemission and detrapping energies (root mean square), which misses our bar of 0.6, though an absorption also has the attraction that these leave out. The error in a change was 1.2 eV, against 2.1 for predicting none. HSE06's thermodynamic levels in two silicate glasses failed against redox potentials in melts: under 80% of pairs were in order, and changes were worse than predicting none. A melt compensates each charge and these cells don't, and the errors follow the defect's charge, by about 1 eV for each unit.", "definitions": "A level is the Fermi level at which two relaxed charges are equal in energy, whatever barrier lies between them. A vertical level keeps the atoms of its first charge, and has no attraction between electron and hole. Each method's edges are its own highest filled and lowest empty levels of the same cell with nothing added. They can be tail states, and they and the film's own traps can lie on the miscoordinated atoms that a fast quench leaves. U is the level at which a charge gains an electron less that at which it loses one. It is given only at sites where every carrier is on or beside the defect, and the spin on the Os changes in both steps with no bond between anions made or broken, so its mean needn't be the difference of the mean levels. A carrier counts as spread if under about half of it lies in a sphere of 15 atoms' volume. So small a cell can't hold a shallow, hydrogen-like state. A state with no unpaired electron is spin-restricted. Each method has its own state of each charge, which is the lowest that it found, except that one with a spread carrier has to be 0.7 eV lower to count, and one with a carrier trapped elsewhere 0.5 eV. Charges that weren't tried can be lower, as the film itself can trap further carriers. A bond is any contact within 0.45 Å of the covalent radii's sum that no third atom bridges at over 80°. Formation energies have the Fermi level at the method's own valence edge, and exchange atoms with hcp Os and fcc Al. They leave out what the glass itself gained, where undoing the defect shows a gain. If the Os held all the change, its formal valence would be the charge plus 3.", "charges_tried": ["+3", "+2", "+1", "0", "−1"], "sites": 6, "levels": [{"charges": "+3/+2", "above_valence_edge_in_hse06_ev": {"mean": 0.38, "standard_deviation": 0.41, "sites": 6}, "below_conduction_edge_in_hse06_ev": {"mean": 5.09, "standard_deviation": 0.33, "sites": 6}, "above_valence_edge_by_site_in_hse06_ev": [1.15, 0.14, 0.18, 0.46, 0.3, 0.03], "above_valence_edge_in_r2scan_ev": {"mean": -0.19, "standard_deviation": 0.37, "sites": 6}}, {"charges": "+2/+1", "above_valence_edge_in_hse06_ev": {"mean": 1.69, "standard_deviation": 0.23, "sites": 6}, "below_conduction_edge_in_hse06_ev": {"mean": 3.77, "standard_deviation": 0.23, "sites": 6}, "above_valence_edge_by_site_in_hse06_ev": [1.82, 1.89, 1.49, 1.65, 1.94, 1.37], "above_valence_edge_in_r2scan_ev": {"mean": 1.01, "standard_deviation": 0.24, "sites": 6}}, {"charges": "+1/0", "above_valence_edge_in_hse06_ev": {"mean": 2.93, "standard_deviation": 0.2, "sites": 6}, "below_conduction_edge_in_hse06_ev": {"mean": 2.54, "standard_deviation": 0.31, "sites": 6}, "above_valence_edge_by_site_in_hse06_ev": [2.76, 2.88, 2.89, 2.86, 3.31, 2.85], "above_valence_edge_in_r2scan_ev": {"mean": 2.1, "standard_deviation": 0.2, "sites": 6}}, {"charges": "0/−1", "above_valence_edge_in_hse06_ev": {"mean": 3.86, "standard_deviation": 0.28, "sites": 6}, "below_conduction_edge_in_hse06_ev": {"mean": 1.61, "standard_deviation": 0.28, "sites": 6}, "above_valence_edge_by_site_in_hse06_ev": [3.85, 4.08, 4.16, 3.37, 3.78, 3.88], "above_valence_edge_in_r2scan_ev": {"mean": 2.96, "standard_deviation": 0.28, "sites": 6}}], "vertical_levels": [{"from_charge": "+3", "to_charge": "+2", "above_valence_edge_in_hse06_ev": {"mean": 1.63, "standard_deviation": 0.44, "sites": 6}, "below_conduction_edge_in_hse06_ev": {"mean": 3.83, "standard_deviation": 0.39, "sites": 6}, "above_valence_edge_by_site_in_hse06_ev": [2.38, 1.31, 1.42, 1.75, 1.8, 1.14]}, {"from_charge": "+2", "to_charge": "+3", "above_valence_edge_in_hse06_ev": {"mean": -0.83, "standard_deviation": 0.43, "sites": 5}, "below_conduction_edge_in_hse06_ev": {"mean": 6.28, "standard_deviation": 0.32, "sites": 5}, "above_valence_edge_by_site_in_hse06_ev": [-0.08, -0.9, null, -1.09, -1.13, -0.95], "notes_on_hse06": ["At 5 of the 6 sites it lies within the valence band.", "At 1 of the 6 sites there is no value, as a carrier lay away from the defect, the orbital nearest the gap wasn't the defect's, the changed state wasn't found on it, or a calculation failed. The mean leaves such sites out."]}, {"from_charge": "+2", "to_charge": "+1", "above_valence_edge_in_hse06_ev": {"mean": 2.96, "standard_deviation": 0.31, "sites": 6}, "below_conduction_edge_in_hse06_ev": {"mean": 2.5, "standard_deviation": 0.27, "sites": 6}, "above_valence_edge_by_site_in_hse06_ev": [3.45, 3.02, 2.59, 2.89, 3.09, 2.7]}, {"from_charge": "+1", "to_charge": "+2", "above_valence_edge_in_hse06_ev": {"mean": 0.43, "standard_deviation": 0.34, "sites": 6}, "below_conduction_edge_in_hse06_ev": {"mean": 5.03, "standard_deviation": 0.42, "sites": 6}, "above_valence_edge_by_site_in_hse06_ev": [-0.12, 0.76, 0.44, 0.51, 0.76, 0.23], "notes_on_hse06": ["At 1 of the 6 sites it lies within the valence band."]}, {"from_charge": "+1", "to_charge": "0", "above_valence_edge_in_hse06_ev": {"mean": 4.33, "standard_deviation": 0.19, "sites": 6}, "below_conduction_edge_in_hse06_ev": {"mean": 1.13, "standard_deviation": 0.22, "sites": 6}, "above_valence_edge_by_site_in_hse06_ev": [4.28, 4.6, 4.36, 4.08, 4.48, 4.18]}, {"from_charge": "0", "to_charge": "+1", "above_valence_edge_in_hse06_ev": {"mean": 1.57, "standard_deviation": 0.42, "sites": 6}, "below_conduction_edge_in_hse06_ev": {"mean": 3.89, "standard_deviation": 0.54, "sites": 6}, "above_valence_edge_by_site_in_hse06_ev": [1.01, 1.13, 1.78, 1.71, 2.11, 1.68]}, {"from_charge": "0", "to_charge": "−1", "above_valence_edge_in_hse06_ev": {"mean": 5.53, "standard_deviation": 0.36, "sites": 6}, "below_conduction_edge_in_hse06_ev": {"mean": -0.06, "standard_deviation": 0.5, "sites": 6}, "above_valence_edge_by_site_in_hse06_ev": [5.01, 5.19, 5.6, 5.6, 5.85, 5.9], "notes_on_hse06": ["At 4 of the 6 sites it lies within the conduction band."]}, {"from_charge": "−1", "to_charge": "0", "above_valence_edge_in_hse06_ev": {"mean": 2.43, "standard_deviation": 0.55, "sites": 6}, "below_conduction_edge_in_hse06_ev": {"mean": 3.03, "standard_deviation": 0.52, "sites": 6}, "above_valence_edge_by_site_in_hse06_ev": [2.64, 2.94, 2.61, 1.48, 2.79, 2.09]}], "u_by_charge_in_hse06_ev": {"+2": {"mean": 1.32, "standard_deviation": 0.38, "sites": 6}, "+1": {"mean": 1.23, "standard_deviation": 0.22, "sites": 6}, "0": {"mean": 0.93, "standard_deviation": 0.35, "sites": 6}}, "states_in_hse06": [{"charge": "+3", "sites_by_where_its_carriers_lie": {"on or beside the defect": 6}, "sites_where_it_is_the_lowest_of_the_charges_tried_somewhere_in_the_gap": 6, "sites_by_unpaired_electrons": {"2": 6}, "sites_by_element_with_most_spin": {"Os": 6}, "spin_on_the_added_Os_where_the_state_has_unpaired_electrons": {"mean": 1.26, "standard_deviation": 0.07, "sites": 6}, "bonds_of_the_added_Os": {"O": {"mean_number": 5.8, "mean_length_angstrom": 1.93}}, "formation_energy_in_r2scan_ev": {"mean": 5.64, "standard_deviation": 0.51, "sites": 6}}, {"charge": "+2", "sites_by_where_its_carriers_lie": {"on or beside the defect": 6}, "sites_where_it_is_the_lowest_of_the_charges_tried_somewhere_in_the_gap": 6, "sites_by_unpaired_electrons": {"3": 4, "1": 2}, "sites_by_element_with_most_spin": {"Os": 6}, "spin_on_the_added_Os_where_the_state_has_unpaired_electrons": {"mean": 1.56, "standard_deviation": 0.69, "sites": 6}, "bonds_of_the_added_Os": {"O": {"mean_number": 6.0, "mean_length_angstrom": 1.99}}, "formation_energy_in_r2scan_ev": {"mean": 5.44, "standard_deviation": 0.59, "sites": 6}}, {"charge": "+1", "sites_by_where_its_carriers_lie": {"on or beside the defect": 6}, "sites_where_it_is_the_lowest_of_the_charges_tried_somewhere_in_the_gap": 6, "sites_by_unpaired_electrons": {"2": 4, "4": 1, "0": 1}, "sites_by_element_with_most_spin": {"Os": 5}, "spin_on_the_added_Os_where_the_state_has_unpaired_electrons": {"mean": 1.73, "standard_deviation": 0.64, "sites": 5}, "bonds_of_the_added_Os": {"O": {"mean_number": 5.8, "mean_length_angstrom": 2.05}}, "formation_energy_in_r2scan_ev": {"mean": 6.45, "standard_deviation": 0.56, "sites": 6}}, {"charge": "0", "sites_by_where_its_carriers_lie": {"on or beside the defect": 6}, "sites_where_it_is_the_lowest_of_the_charges_tried_somewhere_in_the_gap": 6, "sites_by_unpaired_electrons": {"1": 4, "3": 2}, "sites_by_element_with_most_spin": {"Os": 6}, "spin_on_the_added_Os_where_the_state_has_unpaired_electrons": {"mean": 1.27, "standard_deviation": 0.76, "sites": 6}, "bonds_of_the_added_Os": {"O": {"mean_number": 5.3, "mean_length_angstrom": 2.08}}, "formation_energy_in_r2scan_ev": {"mean": 8.55, "standard_deviation": 0.52, "sites": 6}}, {"charge": "−1", "sites_by_where_its_carriers_lie": {"on or beside the defect": 6}, "sites_where_it_is_the_lowest_of_the_charges_tried_somewhere_in_the_gap": 6, "sites_by_unpaired_electrons": {"2": 4, "0": 1, "4": 1}, "sites_by_element_with_most_spin": {"Os": 5}, "spin_on_the_added_Os_where_the_state_has_unpaired_electrons": {"mean": 1.89, "standard_deviation": 0.71, "sites": 5}, "bonds_of_the_added_Os": {"O": {"mean_number": 4.3, "mean_length_angstrom": 2.09}, "Al": {"mean_number": 0.3, "mean_length_angstrom": 2.49}}, "formation_energy_in_r2scan_ev": {"mean": 11.51, "standard_deviation": 0.36, "sites": 6}}], "film": {"cells": 6, "atoms_in_a_cell": {"Al": 44, "O": 66}, "atoms_of_all_its_cells_by_number_of_bonds_in_r2scan": {"Al": {"4": 123, "5": 122, "6": 19}, "O": {"2": 13, "3": 342, "4": 41}}, "density_in_r2scan_rvv10_g_per_cm3": 3.18, "static_dielectric_constant_in_r2scan": 7.95, "electronic_dielectric_constant_in_r2scan": 2.79, "gap_in_hse06_ev": 5.46, "gap_in_r2scan_ev": 4.36, "cells_found_to_trap_one_hole_stably_with_nothing_added_in_hse06": "6 of 6", "level_of_that_hole_above_valence_edge_in_hse06_ev": {"mean": 0.62, "standard_deviation": 0.25, "sites": 6}, "cells_found_to_trap_one_electron_stably_with_nothing_added_in_hse06": "0 of 6"}, "run_times": ["a batch of r²SCAN relaxations in our DFT code, 145 runs (110 atoms): 11 to 711 s each on 16 vCPUs (AMD EPYC, Intel Xeon).", "a batch of r²SCAN single points in our DFT code, 6 runs (110 atoms): 9 to 12 s each on 16 vCPUs (AMD EPYC).", "a batch of HSE06 relaxations in our DFT code, 50 runs (110 atoms): 35 to 962 s each on 16 vCPUs (AMD EPYC).", "a batch of HSE06 single points in our DFT code, 12 runs (110 atoms): 19 to 1,520 s each on 16 vCPUs (AMD EPYC)."]}